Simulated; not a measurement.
{"formula": "Ba2CaBi2", "space_group": "Cmc2_1", "property": "point defect", "of": {"defect": "Li on Ca's site"}, "method": {"name": "HSE06 supercell at one k-point, with the atoms held where r²SCAN+rVV10 left them after a search in PBEsol, and corrected for its size", "program": "VASP 6.6.1, with our DFT code for the band gap and the permittivities, and pydefect 0.10.1 for the correction"}, "notes": ["Charges from +1 to −1 were calculated, in a supercell of 50 atoms whose images lie 13.2 Å apart. There, at one mean-value k-point, away from Γ, VASP relaxed nine defect structures with PBEsol, and then, with r²SCAN+rVV10, the best at each charge that the defect held. A relaxation stops, often at its first step in the second functional, once it is predicted to gain under 4 meV more in the first or 8 meV in the second, and that gain is counted. One that runs out of steps may have up to 50 meV left. The size correction (after Kumagai and Oba) uses a static permittivity of 14.4 to 15.3 by axis.", "Only the nearest neighbours are listed, so longer bonds may be left out.", "The remaining notes are on the crystal's structure and ground state.", "Without spin–orbit coupling, the gap in r²SCAN+rVV10 of a compound of Pb, Bi or Po can be far wider than the real one, as it is in PbTe and Bi₂Te₃.", "With spin–orbit coupling a gap in r²SCAN+rVV10 is usually too narrow, so it needn't be nearer the real one than the gap without."], "caution": "Some of these results are doubtful; see the notes after them.", "structure": {"cell": {"a": 5.169, "b": 19.292, "c": 8.694}, "sites": [["Ba", "4a", 0, 0.0361, 0], ["Ba", "4a", 0, 0.2018, 0.3338], ["Ca", "4a", 0, 0.404, 0.1521], ["Bi", "4a", 0, 0.1762, 0.7428], ["Bi", "4a", 0, 0.438, 0.7903]], "relaxed_in": "r²SCAN+rVV10", "starting_structure": "a calculated one from the Alexandria database"}, "values": {"host_band_gap_eV": 1.36, "stable_charges": [0, -1], "transition_levels": [{"charges": "0/-1", "above_valence_band_eV": null, "below_conduction_band_eV": null}]}, "ground_state": {"method": "r²SCAN+rVV10", "program": "our DFT code", "energy_above_hull_meV_per_atom": 1, "magnetic_order": "none"}, "notes_on_the_results": {"notes": ["VASP then ran HSE06 on three of the defect's structures and on the perfect cell, with the atoms held. Those are the states that were stable in r²SCAN or might become so, and the hybrid hasn't tested any other charge. The valence-band top is the perfect cell's highest level, moved by r²SCAN's step from its k-point to the true top, and the gap of 1.4 eV is HSE06's by our DFT code. These values leave out spin–orbit coupling, which narrows the ground state's gap by 0.37 eV.", "A carrier is widely spread in the hybrid. In so small a cell its exchange with itself and the size correction then make its level too deep, so that isn't settled. In our tests such acceptors came out 0.15 to 0.35 eV deeper than measured.", "As the Fermi level rises through the gap, the defect's charge goes from 0 to −1. (0/−1) isn't settled, and came out 0.13 eV above the valence-band top and 1.23 eV below the conduction-band bottom. No positive state was found to be stable in the gap (though the crossing (+1/0) lies only 0.08 eV inside the valence band).", "Counting from the valence-band top, the study from r²SCAN+rVV10's energies, in the same gap, has (0/−1) at 0.06 eV.", "At a charge of −1, it has 4 Bi at 2.99 to 3.32 Å, where Ca had 4 Bi at 3.11 to 3.28 Å. At a charge of 0, with one unpaired electron and 41% of the atoms' spin on four Bi, it has 4 Bi at 2.96 to 3.29 Å, where Ca had 4 Bi at 3.11 to 3.28 Å.", "At a charge of 0 a carrier has a wide orbital, which in so small a cell gains up to 0.06 eV too much by exchange with itself, so it may be bound that much less."], "on_the_method": {"known_error": "Only two deep acceptors' levels were checked, which were 0.06 and 0.13 eV deeper than measured."}}, "run_times": {"this_property": ["Our DFT code, r²SCAN single point, 2 runs (10 atoms): 14 s (24 k-points) and 33 s (120 k-points) on 4 vCPUs (AMD EPYC).", "Our DFT code, r²SCAN single point with band energies, 2 runs (10 atoms, 24 k-points): 16 s (bands at 8 k-points) and 36 s (bands at 49 k-points) on 4 vCPUs (AMD EPYC).", "Our DFT code, HSE06 single point with band energies (10 atoms, 48 k-points, bands at 1 k-point): 1.8 min on 32 vCPUs (AMD EPYC).", "Our DFT code, r²SCAN single point with band energies (10 atoms, 48 k-points, bands at 4 k-points): 19 s on 4 vCPUs (AMD EPYC).", "Our DFT code, r²SCAN DFPT Γ-point phonons, permittivity and Born charges with their ground state (10 atoms, 48 k-points, 324-point k-mesh for the density and further k-points of its own for the field's response): 2.6 min on 16 vCPUs (AMD EPYC).", "pydefect, finite-size charge corrections, 15 runs: 2 to 4 s each on 4 vCPUs, summing to 35 s.", "Its runs, timed or not, include those on the perfect crystal, and the semilocal search for the defect's structures."]}}